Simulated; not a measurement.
{"material": "Ni₃Sb on 4H-SiC(0001)", "family": "contacts to silicon carbide", "design": {"semiconductor": "4H-SiC", "face": "(0001)", "contact": "Ni3Sb"}, "name": "Ni₃Sb on 4H-SiC(0001)", "semiconductor": "4H-SiC", "semiconductor_face": "(0001)", "contact": "Ni3Sb", "contact_structure": "relaxed from COD 1537947", "contact_space_group": "Pmmn", "spin": "none, so any magnetic order is left out", "terminating_element": null, "segregated_element": null, "method": "Periodic cells of alternating semiconductor and contact, each with two interfaces and its own orientation of the contact, which takes the strain. The learned potential PET-MAD chose each cell's endings and arrangement. Our DFT code then relaxed all but the semiconductor's middle in r²SCAN (PAW, 480 eV). A barrier joins r²SCAN's Fermi level to the bulk's HSE06 band edges through the electrostatic potential in that middle, with spin–orbit coupling in the valence edge. It is the named face's, and the interface energy is the mean of that face's and the opposite one's. The interface energy is against the bulk semiconductor and the strained contact, whose strain energy is the learned potential's, at the chemical potentials given, which are in the middle of any range that is left free, and against the pure element for any added atoms. That with no reservoir has each cell at the potentials that favour it least, of those that the two crystals allow. A relaxation has settled once its forces are under 0.12 eV/Å and the next step promises under 0.03 eV, or once they are under 0.35 eV/Å and two steps have gained under 0.03 eV.", "check_against_measurements": {"summary": "This method failed its comparison with measurements on such contacts. Against 8 published barriers of cleanly laid or reacted contacts on bare 6H-SiC, it was 0.39 eV off (root mean square), and 0.18 eV too high on average. Seven more, on oxygen-covered 3C-SiC, were 0.71 eV too low. Over all 15, the difference between two contacts was 0.51 eV off, which is worse than the 0.41 eV of predicting none, and had the right sign in only 12 of 23 pairs that differ by 0.2 eV or more. Most compounds, and interface energies, are unchecked. The calculated gaps are 0.11 to 0.14 eV under the measured ones in Hara's thesis (Kyoto University). So these values are this method's, and aren't known to be a real contact's.", "properties": {}}, "notes": ["on this polar face the barrier is rough, as the potential's slope in the semiconductor's middle is followed in a straight line to the face", "every interface is clean and at 0 K; the search lets the outer 3 to 4 Å of each crystal mix, which for a reactive metal can take up most or all of the contact, as that may be only 11 Å thick", "the search is short and can miss the lowest arrangement, and the barriers have no image lowering or band bending", "the k-mesh is shifted to leave out the zone's centre, so states at a band's very edge aren't sampled; a negative barrier means that the Fermi level lies in the band, and its size is rough", "VASP supplied the band edges' small steps from the k-mesh to the true extrema, and the spin–orbit shift", "the search could add or remove outer atoms, so the element that meets the contact needn't be the one that usually ends this face"], "caution": "Some of these results are doubtful; see the notes after them.", "electron_barrier_eV": 1.34, "hole_barrier_eV": 1.79, "hse06_band_gap_eV": 3.14, "interface_energy_J_per_m2": 1.05, "interface_energy_with_no_reservoir_J_per_m2": 1.44, "values_are": "means over the cells", "cells_without_a_result": 0, "barrier_standard_error_eV": 0.14, "barrier_standard_error_is": "from the 0.27 eV by which such a contact's cells usually scatter", "chemical_potentials_against_the_elements_eV": {"Si": -0.36, "C": -0.36, "Ni": -0.07, "Sb": -0.2}, "cells": [{"contact_face": "(101)", "contact_strains_percent": [1.1, -0.3], "area_angstrom2": 32.8, "formula": "C32Ni25Sb8Si36", "electron_barrier_eV": 1.24, "hole_barrier_eV": 1.9, "interface_energy_J_per_m2": 1.12, "rough_electron_barrier_at_the_opposite_face_eV": 1.47, "k_mesh": [6, 4, 1], "largest_force_eV_per_angstrom": 0.095, "relaxation_settled": true, "thickest_mixed_layer_angstrom": 0.0, "contact_atoms": 33, "contact_atoms_over_3.6_angstrom_from_the_semiconductors": 21, "structure_from_the_learned_potential": {"lattice_angstrom": [[0.0, 5.327, 0.0], [-6.152, 0.0, 0.0], [1.458, 2.476, 35.038]], "species": ["Ni", "Ni", "Sb", "Ni", "Sb", "Ni", "Ni", "Ni", "Ni", "Ni", "Si", "Si", "Si", "Si", "C", "C", "C", "C", "Si", "Si", "Si", "Si", "C", "C", "C", "C", "Si", "Si", "Si", "Si", "C", "C", "C", "C", "Si", "Si", "Si", "Si", "C", "C", "C", "C", "Si", "Si", "Si", "Si", "C", "C", "C", "C", "Si", "Si", "Si", "Si", "C", "C", "C", "C", "Si", "Si", "Si", "Si", "C", "C", "C", "C", "Si", "Si", "Si", "Si", "C", "C", "C", "C", "Si", "Si", "Si", "Si", "Ni", "Ni", "Sb", "Ni", "Sb", "Ni", "Ni", "Ni", "Ni", "Sb", "Ni", "Ni", "Sb", "Ni", "Ni", "Ni", "Ni", "Sb", "Ni", "Ni", "Sb", "Ni", "Ni"], "cartesian_positions_angstrom": [[-0.119, 3.111, -14.124], [-0.119, 0.437, -14.124], [-4.385, 4.438, -13.108], [-4.4, 1.773, -12.921], [-1.663, 1.776, -12.652], [-1.633, 4.434, -12.539], [-5.943, 3.184, -11.23], [-5.959, 0.363, -11.221], [-3.334, 3.2, -11.086], [-3.325, 0.354, -11.086], [-1.558, 4.438, -10.052], [-4.683, 4.449, -9.785], [-0.334, 1.781, -9.642], [-2.699, 1.779, -9.579], [-1.54, 4.439, -7.995], [-4.627, 4.443, -7.897], [-6.136, 1.769, -7.817], [-3.075, 1.768, -7.781], [-3.068, 3.567, -7.27], [-0.018, 3.561, -7.267], [-1.528, 0.858, -7.22], [-4.612, 0.884, -7.226], [-6.158, 3.557, -5.366], [-1.533, 0.871, -5.337], [-3.073, 3.562, -5.366], [-4.614, 0.884, -5.342], [-4.615, 4.439, -4.723], [-6.152, 1.775, -4.723], [-1.539, 4.434, -4.714], [-3.073, 1.776, -4.727], [-4.614, 4.44, -2.836], [-6.152, 1.776, -2.836], [-1.538, 4.44, -2.836], [-3.076, 1.776, -2.836], [-3.076, 5.327, -2.205], [-4.614, 2.664, -2.205], [0.0, 0.0, -2.205], [-1.538, 2.664, -2.205], [-3.076, 5.327, -0.312], [-4.614, 2.664, -0.312], [0.0, 0.0, -0.312], [-1.538, 2.664, -0.312], [-4.614, 4.44, 0.312], [-6.152, 1.776, 0.312], [-1.538, 4.44, 0.312], [-3.076, 1.776, 0.312], [-4.614, 4.44, 2.199], [-6.152, 1.776, 2.199], [-1.538, 4.44, 2.199], [-3.076, 1.776, 2.199], [-6.152, 3.552, 2.83], [-1.538, 0.888, 2.83], [-3.076, 3.552, 2.83], [-4.614, 0.888, 2.83], [-6.153, 3.556, 4.73], [-1.536, 0.89, 4.73], [-3.076, 3.549, 4.729], [-4.611, 0.888, 4.73], [-4.61, 4.439, 5.347], [-6.148, 1.781, 5.344], [-1.544, 4.441, 5.349], [-3.074, 1.773, 5.35], [-4.609, 4.439, 7.242], [-6.144, 1.787, 7.242], [-3.071, 1.772, 7.248], [-1.553, 4.443, 7.251], [-6.149, 5.327, 7.832], [-1.543, 2.662, 7.858], [-4.593, 2.669, 7.877], [-3.094, 5.334, 7.902], [-0.01, 5.331, 9.718], [-1.557, 2.637, 9.758], [-4.578, 2.659, 9.779], [-3.126, 5.313, 9.837], [-6.122, 1.772, 10.262], [-1.538, 4.459, 10.287], [-4.699, 4.405, 10.51], [-3.087, 1.743, 10.559], [-1.318, 2.889, 11.809], [-5.39, 4.237, 12.713], [-5.59, 1.51, 12.886], [-3.056, 1.588, 12.944], [-2.894, 4.314, 13.171], [-1.002, 2.93, 14.287], [-1.021, 0.248, 14.356], [-4.503, 2.923, 14.769], [-4.518, 0.244, 14.812], [-2.612, 1.597, 15.86], [-2.612, 4.247, 15.875], [-6.111, 1.601, 16.276], [-6.118, 4.236, 16.279], [-4.195, 0.252, 17.38], [-4.191, 2.924, 17.385], [-1.602, 2.918, 17.842], [-1.597, 0.255, 17.829], [-5.827, 1.586, 18.934], [-5.829, 4.25, 18.953], [-3.181, 1.583, 19.32], [-3.179, 4.251, 19.366], [-1.258, 0.255, 20.448], [-1.26, 2.916, 20.453]]}, "structure_relaxed_in_r2scan": {"lattice_angstrom": [[0.0, 5.327, 0.0], [-6.152, 0.0, 0.0], [1.449, 2.474, 35.004]], "species": ["Ni", "Ni", "Sb", "Ni", "Sb", "Ni", "Ni", "Ni", "Ni", "Ni", "Si", "Si", "Si", "Si", "C", "C", "C", "C", "Si", "Si", "Si", "Si", "C", "C", "C", "C", "Si", "Si", "Si", "Si", "C", "C", "C", "C", "Si", "Si", "Si", "Si", "C", "C", "C", "C", "Si", "Si", "Si", "Si", "C", "C", "C", "C", "Si", "Si", "Si", "Si", "C", "C", "C", "C", "Si", "Si", "Si", "Si", "C", "C", "C", "C", "Si", "Si", "Si", "Si", "C", "C", "C", "C", "Si", "Si", "Si", "Si", "Ni", "Ni", "Sb", "Ni", "Sb", "Ni", "Ni", "Ni", "Ni", "Sb", "Ni", "Ni", "Sb", "Ni", "Ni", "Ni", "Ni", "Sb", "Ni", "Ni", "Sb", "Ni", "Ni"], "cartesian_positions_angstrom": [[-0.105, 3.12, -14.094], [-0.098, 0.434, -14.079], [-4.359, 4.434, -13.096], [-4.402, 1.785, -12.93], [-1.667, 1.784, -12.636], [-1.637, 4.442, -12.567], [-5.987, 3.196, -11.223], [-5.976, 0.368, -11.24], [-3.318, 3.199, -11.078], [-3.327, 0.369, -11.094], [-1.572, 4.451, -10.049], [-4.69, 4.449, -9.802], [-0.332, 1.766, -9.638], [-2.692, 1.771, -9.572], [-1.54, 4.444, -7.99], [-4.63, 4.445, -7.912], [-6.138, 1.772, -7.814], [-3.071, 1.771, -7.776], [-3.071, 3.57, -7.278], [-0.017, 3.562, -7.273], [-1.527, 0.863, -7.217], [-4.611, 0.886, -7.24], [-6.158, 3.554, -5.362], [-1.533, 0.869, -5.331], [-3.074, 3.56, -5.364], [-4.614, 0.879, -5.344], [-4.615, 4.438, -4.729], [-6.149, 1.773, -4.73], [-1.538, 4.434, -4.719], [-3.075, 1.774, -4.734], [-4.614, 4.44, -2.836], [-6.152, 1.776, -2.836], [-1.538, 4.44, -2.836], [-3.076, 1.776, -2.836], [-3.076, 5.327, -2.205], [-4.614, 2.664, -2.205], [0.0, 0.0, -2.205], [-1.538, 2.664, -2.205], [-3.076, 5.327, -0.312], [-4.614, 2.664, -0.312], [0.0, 0.0, -0.312], [-1.538, 2.664, -0.312], [-4.614, 4.44, 0.312], [-6.152, 1.776, 0.312], [-1.538, 4.44, 0.312], [-3.076, 1.776, 0.312], [-4.614, 4.44, 2.199], [-6.152, 1.776, 2.199], [-1.538, 4.44, 2.199], [-3.076, 1.776, 2.199], [-6.152, 3.552, 2.83], [-1.538, 0.888, 2.83], [-3.076, 3.552, 2.83], [-4.614, 0.888, 2.83], [-6.152, 3.554, 4.726], [-1.536, 0.887, 4.726], [-3.077, 3.548, 4.724], [-4.612, 0.887, 4.726], [-4.611, 4.44, 5.352], [-6.149, 1.781, 5.35], [-1.544, 4.44, 5.352], [-3.073, 1.773, 5.354], [-4.611, 4.44, 7.241], [-6.144, 1.786, 7.238], [-3.069, 1.77, 7.244], [-1.551, 4.44, 7.245], [-6.152, 5.328, 7.842], [-1.541, 2.662, 7.87], [-4.59, 2.668, 7.886], [-3.092, 5.332, 7.911], [-0.01, 5.327, 9.721], [-1.553, 2.637, 9.76], [-4.577, 2.65, 9.776], [-3.121, 5.308, 9.834], [-6.116, 1.763, 10.272], [-1.537, 4.458, 10.31], [-4.693, 4.394, 10.522], [-3.09, 1.734, 10.561], [-1.336, 2.862, 11.8], [-5.413, 4.244, 12.711], [-5.57, 1.523, 12.884], [-3.043, 1.563, 12.981], [-2.911, 4.287, 13.178], [-0.99, 2.939, 14.282], [-1.027, 0.246, 14.313], [-4.506, 2.919, 14.768], [-4.513, 0.259, 14.822], [-2.594, 1.603, 15.847], [-2.635, 4.256, 15.868], [-6.098, 1.61, 16.28], [-6.129, 4.252, 16.267], [-4.199, 0.251, 17.384], [-4.2, 2.935, 17.368], [-1.595, 2.927, 17.831], [-1.585, 0.258, 17.813], [-5.82, 1.59, 18.93], [-5.843, 4.242, 18.964], [-3.165, 1.589, 19.295], [-3.191, 4.252, 19.365], [-1.264, 0.248, 20.419], [-1.264, 2.923, 20.434]]}}, {"contact_face": "(001)", "contact_strains_percent": [1.1, -3.4], "area_angstrom2": 65.5, "formula": "C72Ni60Sb18Si80", "electron_barrier_eV": 1.28, "hole_barrier_eV": 1.86, "interface_energy_J_per_m2": 0.96, "rough_electron_barrier_at_the_opposite_face_eV": 1.14, "k_mesh": [6, 2, 1], "largest_force_eV_per_angstrom": 0.055, "relaxation_settled": true, "thickest_mixed_layer_angstrom": 0.0, "contact_atoms": 78, "contact_atoms_over_3.6_angstrom_from_the_semiconductors": 54, "structure_from_the_learned_potential": {"lattice_angstrom": [[0.0, 5.327, 0.0], [-12.303, 0.0, 0.0], [5.252, -0.233, 39.549]], "species": ["Sb", "Sb", "Ni", "Sb", "Ni", "Ni", "Ni", "Ni", "Ni", "Ni", "Ni", "Ni", "Ni", "Ni", "Ni", "Ni", "Ni", "Ni", "Si", "Si", "Si", "Si", "Si", "Si", "Si", "Si", "C", "C", "C", "C", "C", "C", "C", "C", "Si", "Si", "Si", "Si", "Si", "Si", "Si", "Si", "C", "C", "C", "C", "C", "C", "C", "C", "Si", "Si", "Si", "Si", "Si", "Si", "Si", "Si", "C", "C", "C", "C", "C", "C", "C", "C", "Si", "Si", "Si", "Si", "Si", "Si", "Si", "Si", "C", "C", "C", "C", "C", "C", "C", "C", "Si", "Si", "Si", "Si", "Si", "Si", "Si", "Si", "C", "C", "C", "C", "C", "C", "C", "C", "Si", "Si", "Si", "Si", "Si", "Si", "Si", "Si", "C", "C", "C", "C", "C", "C", "C", "C", "Si", "Si", "Si", "Si", "Si", "Si", "Si", "Si", "C", "C", "C", "C", "C", "C", "C", "C", "Si", "Si", "Si", "Si", "Si", "Si", "Si", "Si", "C", "C", "C", "C", "C", "C", "C", "C", "Si", "Si", "Si", "Si", "Si", "Si", "Si", "Si", "C", "C", "C", "C", "C", "C", "C", "C", "Si", "Si", "Si", "Si", "Si", "Si", "Si", "Si", "Ni", "Ni", "Ni", "Ni", "Ni", "Ni", "Ni", "Ni", "Ni", "Sb", "Sb", "Sb", "Sb", "Sb", "Ni", "Sb", "Ni", "Ni", "Ni", "Ni", "Ni", "Ni", "Ni", "Ni", "Ni", "Ni", "Ni", "Ni", "Ni", "Ni", "Ni", "Ni", "Ni", "Sb", "Sb", "Sb", "Sb", "Sb", "Sb", "Ni", "Ni", "Ni", "Ni", "Ni", "Ni", "Ni", "Ni", "Ni", "Ni", "Ni", "Ni", "Ni", "Ni", "Ni", "Ni", "Ni", "Ni", "Sb", "Sb", "Sb"], "cartesian_positions_angstrom": [[-4.873, 4.155, -15.859], [-0.609, 4.49, -15.797], [-4.761, 1.62, -15.785], [-8.729, 4.548, -15.77], [-8.795, 1.804, -15.734], [-0.678, 1.819, -15.735], [-2.82, 0.279, -15.393], [-10.823, 3.076, -15.342], [-6.81, 3.977, -13.872], [-2.423, 3.923, -13.706], [-5.852, 1.78, -13.64], [-3.395, 1.786, -13.63], [-8.159, 0.754, -13.599], [-10.76, 1.199, -13.61], [-9.114, 3.209, -13.601], [-0.136, 3.189, -13.578], [-1.105, 0.74, -13.578], [-4.601, 4.997, -13.536], [-4.611, 3.064, -12.355], [-7.549, 2.507, -12.303], [-6.351, 0.122, -12.28], [-9.529, 5.095, -12.256], [-12.015, 5.093, -12.256], [-1.662, 2.464, -12.243], [-2.89, 0.142, -12.237], [-10.769, 2.881, -12.202], [-4.615, 2.731, -10.445], [-7.679, 2.651, -10.42], [-6.182, 0.023, -10.404], [-1.548, 2.643, -10.381], [-3.055, 0.024, -10.377], [-9.251, 5.288, -10.379], [-12.282, 5.286, -10.373], [-10.766, 2.638, -10.35], [-9.222, 1.746, -9.779], [-6.14, 1.803, -9.782], [-4.62, 4.478, -9.778], [-7.704, 4.429, -9.775], [-12.304, 1.741, -9.764], [-3.095, 1.804, -9.761], [-1.524, 4.429, -9.76], [-10.766, 4.412, -9.703], [-4.616, 4.455, -7.891], [-6.143, 1.784, -7.894], [-9.221, 1.766, -7.889], [-7.689, 4.432, -7.889], [-12.306, 1.764, -7.879], [-3.088, 1.786, -7.88], [-1.538, 4.433, -7.878], [-10.764, 4.426, -7.839], [-7.683, 0.884, -7.252], [-6.148, 3.556, -7.248], [-1.544, 0.886, -7.244], [-3.081, 3.559, -7.242], [-10.762, 0.882, -7.234], [-4.616, 0.895, -7.24], [-9.22, 3.54, -7.234], [-12.307, 3.54, -7.23], [-12.306, 3.548, -5.345], [-1.541, 0.887, -5.354], [-9.223, 3.548, -5.347], [-10.764, 0.888, -5.347], [-6.15, 3.551, -5.356], [-7.687, 0.886, -5.359], [-3.078, 3.554, -5.353], [-4.614, 0.889, -5.352], [-10.765, 4.437, -4.722], [-12.305, 1.773, -4.721], [-7.687, 4.439, -4.724], [-9.224, 1.773, -4.722], [-4.615, 4.44, -4.723], [-6.152, 1.776, -4.724], [-1.54, 4.439, -4.722], [-3.077, 1.777, -4.723], [-10.765, 4.44, -2.836], [-12.303, 1.776, -2.836], [-7.69, 4.44, -2.836], [-9.227, 1.776, -2.836], [-4.614, 4.44, -2.836], [-6.152, 1.776, -2.836], [-1.538, 4.44, -2.836], [-3.076, 1.776, -2.836], [-9.227, 5.327, -2.205], [-10.765, 2.664, -2.205], [-6.152, 5.327, -2.205], [-7.69, 2.664, -2.205], [-3.076, 5.327, -2.205], [-4.614, 2.664, -2.205], [0.0, 0.0, -2.205], [-1.538, 2.664, -2.205], [-9.227, 5.327, -0.312], [-10.765, 2.664, -0.312], [-6.152, 5.327, -0.312], [-7.69, 2.664, -0.312], [-3.076, 5.327, -0.312], [-4.614, 2.664, -0.312], [0.0, 0.0, -0.312], [-1.538, 2.664, -0.312], [-10.765, 4.44, 0.312], [-12.303, 1.776, 0.312], [-7.69, 4.44, 0.312], [-9.227, 1.776, 0.312], [-4.614, 4.44, 0.312], [-6.152, 1.776, 0.312], [-1.538, 4.44, 0.312], [-3.076, 1.776, 0.312], [-10.765, 4.44, 2.199], [-12.303, 1.776, 2.199], [-7.69, 4.44, 2.199], [-9.227, 1.776, 2.199], [-4.614, 4.44, 2.199], [-6.152, 1.776, 2.199], [-1.538, 4.44, 2.199], [-3.076, 1.776, 2.199], [-12.303, 3.552, 2.83], [-1.538, 0.888, 2.83], [-9.227, 3.552, 2.83], [-10.765, 0.888, 2.83], [-6.152, 3.552, 2.83], [-7.69, 0.888, 2.83], [-3.076, 3.552, 2.83], [-4.614, 0.888, 2.83], [-12.308, 3.549, 4.737], [-1.537, 0.883, 4.736], [-9.232, 3.557, 4.723], [-10.769, 0.89, 4.726], [-6.146, 3.557, 4.723], [-7.688, 0.893, 4.716], [-3.07, 3.548, 4.737], [-4.609, 0.889, 4.726], [-10.774, 4.444, 5.348], [-12.306, 1.77, 5.362], [-7.689, 4.445, 5.327], [-9.229, 1.779, 5.331], [-4.604, 4.443, 5.349], [-6.148, 1.779, 5.331], [-1.538, 4.439, 5.375], [-3.072, 1.77, 5.363], [-7.689, 4.454, 7.211], [-6.153, 1.781, 7.219], [-9.224, 1.782, 7.218], [-10.775, 4.446, 7.242], [-4.602, 4.447, 7.242], [-3.074, 1.765, 7.263], [-12.304, 1.766, 7.263], [-1.536, 4.442, 7.286], [-7.689, 2.686, 7.808], [-10.764, 2.671, 7.845], [-4.614, 2.671, 7.845], [-9.231, 5.328, 7.844], [-6.147, 5.328, 7.844], [-1.538, 2.661, 7.896], [-3.077, 5.322, 7.931], [-12.3, 5.323, 7.931], [-7.692, 2.712, 9.702], [-9.227, 5.332, 9.735], [-6.153, 5.332, 9.736], [-4.643, 2.666, 9.737], [-10.738, 2.667, 9.738], [-1.539, 2.648, 9.791], [-3.087, 5.308, 9.873], [-12.297, 5.308, 9.874], [-6.183, 1.78, 10.261], [-9.196, 1.779, 10.261], [-3.111, 1.807, 10.402], [-12.269, 1.806, 10.402], [-7.69, 4.503, 10.432], [-10.702, 4.398, 10.5], [-4.678, 4.397, 10.501], [-1.538, 4.392, 10.564], [-7.682, 2.643, 11.9], [-11.816, 0.196, 12.168], [-3.556, 0.195, 12.166], [-3.525, 2.806, 12.458], [-11.851, 2.806, 12.457], [-7.687, 0.006, 12.554], [-9.799, 4.112, 12.777], [-5.57, 4.113, 12.779], [-1.536, 4.221, 12.858], [-9.747, 1.46, 13.038], [-5.625, 1.458, 13.042], [-1.537, 1.481, 13.152], [-11.783, 4.174, 14.662], [-3.594, 4.174, 14.667], [-7.686, 1.476, 14.67], [-7.686, 4.075, 14.7], [-11.781, 1.466, 14.752], [-3.593, 1.466, 14.76], [-5.62, 2.793, 15.331], [-9.755, 2.793, 15.326], [-5.66, 0.139, 15.345], [-9.714, 0.137, 15.335], [-1.538, 2.837, 15.362], [-1.538, 0.143, 15.384], [-3.59, 2.829, 16.919], [-7.686, 2.793, 16.919], [-11.787, 2.825, 16.909], [-3.592, 0.126, 16.934], [-7.686, 0.121, 16.91], [-11.786, 0.126, 16.924], [-1.538, 4.137, 17.597], [-5.64, 4.13, 17.568], [-9.731, 4.132, 17.558], [-1.538, 1.481, 17.591], [-5.633, 1.472, 17.588], [-9.738, 1.467, 17.574], [-3.584, 4.139, 19.236], [-7.683, 4.136, 19.215], [-11.793, 4.13, 19.212], [-3.588, 1.482, 19.249], [-7.681, 1.474, 19.238], [-11.79, 1.459, 19.229], [-1.541, 2.768, 19.896], [-5.632, 2.789, 19.905], [-9.739, 2.788, 19.855], [-1.539, 0.171, 19.899], [-5.631, 0.156, 19.882], [-9.738, 0.157, 19.883], [-3.594, 2.842, 21.478], [-7.665, 2.837, 21.455], [-11.803, 2.773, 21.413], [-3.577, 0.16, 21.46], [-7.697, 0.145, 21.442], [-11.788, 0.091, 21.447], [-1.554, 4.125, 22.044], [-5.621, 4.198, 22.085], [-9.738, 4.083, 22.028], [-1.537, 1.459, 22.182], [-5.638, 1.463, 22.127], [-9.736, 1.492, 22.095]]}, "structure_relaxed_in_r2scan": {"lattice_angstrom": [[0.0, 5.327, 0.0], [-12.303, 0.0, 0.0], [5.257, -0.283, 39.528]], "species": ["Sb", "Sb", "Ni", "Sb", "Ni", "Ni", "Ni", "Ni", "Ni", "Ni", "Ni", "Ni", "Ni", "Ni", "Ni", "Ni", "Ni", "Ni", "Si", "Si", "Si", "Si", "Si", "Si", "Si", "Si", "C", "C", "C", "C", "C", "C", "C", "C", "Si", "Si", "Si", "Si", "Si", "Si", "Si", "Si", "C", "C", "C", "C", "C", "C", "C", "C", "Si", "Si", "Si", "Si", "Si", "Si", "Si", "Si", "C", "C", "C", "C", "C", "C", "C", "C", "Si", "Si", "Si", "Si", "Si", "Si", "Si", "Si", "C", "C", "C", "C", "C", "C", "C", "C", "Si", "Si", "Si", "Si", "Si", "Si", "Si", "Si", "C", "C", "C", "C", "C", "C", "C", "C", "Si", "Si", "Si", "Si", "Si", "Si", "Si", "Si", "C", "C", "C", "C", "C", "C", "C", "C", "Si", "Si", "Si", "Si", "Si", "Si", "Si", "Si", "C", "C", "C", "C", "C", "C", "C", "C", "Si", "Si", "Si", "Si", "Si", "Si", "Si", "Si", "C", "C", "C", "C", "C", "C", "C", "C", "Si", "Si", "Si", "Si", "Si", "Si", "Si", "Si", "C", "C", "C", "C", "C", "C", "C", "C", "Si", "Si", "Si", "Si", "Si", "Si", "Si", "Si", "Ni", "Ni", "Ni", "Ni", "Ni", "Ni", "Ni", "Ni", "Ni", "Sb", "Sb", "Sb", "Sb", "Sb", "Ni", "Sb", "Ni", "Ni", "Ni", "Ni", "Ni", "Ni", "Ni", "Ni", "Ni", "Ni", "Ni", "Ni", "Ni", "Ni", "Ni", "Ni", "Ni", "Sb", "Sb", "Sb", "Sb", "Sb", "Sb", "Ni", "Ni", "Ni", "Ni", "Ni", "Ni", "Ni", "Ni", "Ni", "Ni", "Ni", "Ni", "Ni", "Ni", "Ni", "Ni", "Ni", "Ni", "Sb", "Sb", "Sb"], "cartesian_positions_angstrom": [[-4.872, 4.248, -15.847], [-0.606, 4.51, -15.772], [-4.729, 1.736, -15.756], [-8.734, 4.568, -15.731], [-8.801, 1.807, -15.716], [-0.682, 1.847, -15.718], [-2.806, 0.307, -15.404], [-10.822, 3.11, -15.35], [-6.8, 3.966, -13.876], [-2.428, 3.931, -13.703], [-5.869, 1.756, -13.633], [-3.378, 1.77, -13.621], [-8.165, 0.761, -13.59], [-10.756, 1.23, -13.603], [-9.118, 3.197, -13.599], [-0.123, 3.174, -13.578], [-1.094, 0.746, -13.577], [-4.597, 5.002, -13.51], [-4.615, 3.036, -12.359], [-7.552, 2.514, -12.297], [-6.355, 0.104, -12.272], [-9.529, 5.1, -12.248], [-12.01, 5.094, -12.255], [-1.662, 2.475, -12.243], [-2.884, 0.137, -12.226], [-10.763, 2.899, -12.189], [-4.616, 2.726, -10.443], [-7.68, 2.65, -10.416], [-6.184, 0.02, -10.4], [-1.546, 2.642, -10.381], [-3.052, 0.023, -10.37], [-9.254, 5.286, -10.371], [-12.279, 5.284, -10.371], [-10.766, 2.643, -10.342], [-9.223, 1.745, -9.781], [-6.141, 1.801, -9.786], [-4.62, 4.473, -9.785], [-7.705, 4.429, -9.776], [-12.303, 1.74, -9.769], [-3.093, 1.803, -9.765], [-1.524, 4.428, -9.764], [-10.766, 4.413, -9.692], [-4.617, 4.454, -7.89], [-6.145, 1.781, -7.892], [-9.222, 1.766, -7.884], [-7.691, 4.43, -7.884], [-12.306, 1.764, -7.876], [-3.087, 1.784, -7.878], [-1.537, 4.431, -7.875], [-10.766, 4.426, -7.83], [-7.685, 0.883, -7.254], [-6.149, 3.554, -7.252], [-1.543, 0.884, -7.248], [-3.082, 3.558, -7.247], [-10.763, 0.883, -7.235], [-4.617, 0.894, -7.245], [-9.221, 3.539, -7.234], [-12.309, 3.539, -7.23], [-12.307, 3.547, -5.342], [-1.541, 0.886, -5.353], [-9.223, 3.546, -5.344], [-10.765, 0.888, -5.344], [-6.15, 3.551, -5.355], [-7.687, 0.885, -5.356], [-3.079, 3.553, -5.352], [-4.615, 0.888, -5.351], [-10.765, 4.436, -4.724], [-12.305, 1.773, -4.721], [-7.687, 4.438, -4.725], [-9.225, 1.772, -4.722], [-4.615, 4.44, -4.725], [-6.152, 1.775, -4.726], [-1.541, 4.438, -4.723], [-3.078, 1.776, -4.725], [-10.765, 4.44, -2.836], [-12.303, 1.776, -2.836], [-7.69, 4.44, -2.836], [-9.227, 1.776, -2.836], [-4.614, 4.44, -2.836], [-6.152, 1.776, -2.836], [-1.538, 4.44, -2.836], [-3.076, 1.776, -2.836], [-9.227, 5.327, -2.205], [-10.765, 2.664, -2.205], [-6.152, 5.327, -2.205], [-7.69, 2.664, -2.205], [-3.076, 5.327, -2.205], [-4.614, 2.664, -2.205], [0.0, 0.0, -2.205], [-1.538, 2.664, -2.205], [-9.227, 5.327, -0.312], [-10.765, 2.664, -0.312], [-6.152, 5.327, -0.312], [-7.69, 2.664, -0.312], [-3.076, 5.327, -0.312], [-4.614, 2.664, -0.312], [0.0, 0.0, -0.312], [-1.538, 2.664, -0.312], [-10.765, 4.44, 0.312], [-12.303, 1.776, 0.312], [-7.69, 4.44, 0.312], [-9.227, 1.776, 0.312], [-4.614, 4.44, 0.312], [-6.152, 1.776, 0.312], [-1.538, 4.44, 0.312], [-3.076, 1.776, 0.312], [-10.765, 4.44, 2.199], [-12.303, 1.776, 2.199], [-7.69, 4.44, 2.199], [-9.227, 1.776, 2.199], [-4.614, 4.44, 2.199], [-6.152, 1.776, 2.199], [-1.538, 4.44, 2.199], [-3.076, 1.776, 2.199], [-12.303, 3.552, 2.83], [-1.538, 0.888, 2.83], [-9.227, 3.552, 2.83], [-10.765, 0.888, 2.83], [-6.152, 3.552, 2.83], [-7.69, 0.888, 2.83], [-3.076, 3.552, 2.83], [-4.614, 0.888, 2.83], [-12.308, 3.55, 4.732], [-1.538, 0.885, 4.731], [-9.231, 3.557, 4.72], [-10.768, 0.89, 4.722], [-6.147, 3.557, 4.72], [-7.689, 0.892, 4.714], [-3.071, 3.55, 4.732], [-4.61, 0.89, 4.722], [-10.773, 4.444, 5.347], [-12.306, 1.772, 5.359], [-7.689, 4.445, 5.331], [-9.228, 1.779, 5.333], [-4.605, 4.444, 5.347], [-6.15, 1.779, 5.333], [-1.538, 4.441, 5.372], [-3.072, 1.772, 5.36], [-7.689, 4.451, 7.213], [-6.154, 1.783, 7.217], [-9.224, 1.782, 7.216], [-10.774, 4.449, 7.234], [-4.605, 4.448, 7.235], [-3.074, 1.771, 7.255], [-12.305, 1.77, 7.254], [-1.538, 4.443, 7.28], [-7.689, 2.684, 7.823], [-10.764, 2.674, 7.843], [-4.614, 2.673, 7.845], [-9.231, 5.329, 7.844], [-6.147, 5.329, 7.845], [-1.538, 2.662, 7.898], [-3.078, 5.326, 7.922], [-12.3, 5.326, 7.923], [-7.69, 2.714, 9.717], [-9.228, 5.334, 9.728], [-6.15, 5.333, 9.73], [-4.64, 2.671, 9.73], [-10.739, 2.671, 9.727], [-1.538, 2.646, 9.795], [-3.082, 5.309, 9.851], [-12.296, 5.31, 9.852], [-6.17, 1.777, 10.264], [-9.21, 1.777, 10.263], [-3.111, 1.802, 10.399], [-12.268, 1.804, 10.397], [-7.69, 4.518, 10.44], [-10.699, 4.401, 10.496], [-4.678, 4.403, 10.498], [-1.538, 4.394, 10.564], [-7.687, 2.622, 11.856], [-11.839, 0.207, 12.159], [-3.547, 0.205, 12.17], [-3.501, 2.776, 12.472], [-11.879, 2.778, 12.47], [-7.687, 0.012, 12.57], [-9.842, 4.112, 12.773], [-5.537, 4.109, 12.78], [-1.539, 4.24, 12.876], [-9.748, 1.452, 13.057], [-5.63, 1.456, 13.067], [-1.54, 1.466, 13.224], [-11.786, 4.173, 14.65], [-3.591, 4.176, 14.654], [-7.687, 1.448, 14.696], [-7.686, 4.045, 14.661], [-11.776, 1.453, 14.776], [-3.602, 1.456, 14.792], [-5.613, 2.794, 15.333], [-9.762, 2.79, 15.314], [-5.671, 0.12, 15.348], [-9.702, 0.116, 15.342], [-1.536, 2.839, 15.385], [-1.538, 0.117, 15.416], [-3.585, 2.834, 16.928], [-7.69, 2.787, 16.903], [-11.789, 2.824, 16.921], [-3.603, 0.121, 16.946], [-7.683, 0.099, 16.912], [-11.779, 0.117, 16.928], [-1.539, 4.13, 17.623], [-5.642, 4.122, 17.57], [-9.729, 4.118, 17.556], [-1.539, 1.473, 17.609], [-5.638, 1.47, 17.59], [-9.736, 1.457, 17.57], [-3.58, 4.131, 19.257], [-7.685, 4.131, 19.219], [-11.795, 4.127, 19.227], [-3.589, 1.473, 19.254], [-7.68, 1.477, 19.228], [-11.793, 1.447, 19.233], [-1.545, 2.757, 19.921], [-5.63, 2.784, 19.917], [-9.738, 2.782, 19.85], [-1.535, 0.168, 19.923], [-5.63, 0.145, 19.881], [-9.741, 0.159, 19.889], [-3.592, 2.832, 21.509], [-7.666, 2.833, 21.464], [-11.801, 2.755, 21.418], [-3.572, 0.171, 21.48], [-7.7, 0.146, 21.444], [-11.786, 0.103, 21.478], [-1.553, 4.122, 22.046], [-5.625, 4.192, 22.073], [-9.74, 4.088, 21.992], [-1.528, 1.458, 22.245], [-5.645, 1.447, 22.13], [-9.725, 1.506, 22.123]]}}, {"contact_face": "(011)", "contact_strains_percent": [1.9, -4.2], "area_angstrom2": 57.4, "formula": "C63Ni48Sb16Si70", "electron_barrier_eV": 1.35, "hole_barrier_eV": 1.79, "interface_energy_J_per_m2": 0.91, "rough_electron_barrier_at_the_opposite_face_eV": 1.38, "k_mesh": [4, 4, 1], "largest_force_eV_per_angstrom": 0.1, "relaxation_settled": true, "thickest_mixed_layer_angstrom": 0.0, "contact_atoms": 64, "contact_atoms_over_3.6_angstrom_from_the_semiconductors": 44, "structure_from_the_learned_potential": {"lattice_angstrom": [[-1.538, 7.991, 0.0], [-6.152, -5.327, 0.0], [-3.495, 0.827, 39.126]], "species": ["Ni", "Ni", "Sb", "Sb", "Sb", "Sb", "Ni", "Ni", "Ni", "Ni", "Ni", "Ni", "Ni", "Ni", "Ni", "Ni", "Si", "Si", "Si", "Si", "Si", "Si", "Si", "C", "C", "C", "C", "C", "C", "C", "Si", "Si", "Si", "Si", "Si", "Si", "Si", "C", "C", "C", "C", "C", "C", "C", "Si", "Si", "Si", "Si", "Si", "Si", "Si", "C", "C", "C", "C", "C", "C", "C", "Si", "Si", "Si", "Si", "Si", "Si", "Si", "C", "C", "C", "C", "C", "C", "C", "Si", "Si", "Si", "Si", "Si", "Si", "Si", "C", "C", "C", "C", "C", "C", "C", "Si", "Si", "Si", "Si", "Si", "Si", "Si", "C", "C", "C", "C", "C", "C", "C", "Si", "Si", "Si", "Si", "Si", "Si", "Si", "C", "C", "C", "C", "C", "C", "C", "Si", "Si", "Si", "Si", "Si", "Si", "Si", "C", "C", "C", "C", "C", "C", "C", "Si", "Si", "Si", "Si", "Si", "Si", "Si", "C", "C", "C", "C", "C", "C", "C", "Si", "Si", "Si", "Si", "Si", "Si", "Si", "Ni", "Ni", "Sb", "Sb", "Ni", "Sb", "Sb", "Ni", "Ni", "Ni", "Ni", "Ni", "Ni", "Ni", "Ni", "Ni", "Ni", "Ni", "Sb", "Sb", "Sb", "Sb", "Ni", "Ni", "Ni", "Ni", "Ni", "Ni", "Ni", "Ni", "Ni", "Ni", "Ni", "Ni", "Sb", "Sb", "Sb", "Sb", "Ni", "Ni", "Ni", "Ni", "Ni", "Ni", "Ni", "Ni", "Ni", "Ni"], "cartesian_positions_angstrom": [[-5.663, -0.669, -16.249], [-2.625, 2.009, -16.225], [-2.111, 4.56, -15.921], [-5.094, 1.782, -15.888], [-0.855, 0.22, -15.64], [-4.117, -2.582, -15.518], [-3.322, -0.247, -15.169], [-0.618, 2.751, -15.0], [-6.644, 1.78, -13.674], [-3.095, 3.165, -13.653], [-2.973, 6.684, -13.651], [-1.408, 4.813, -13.521], [-1.874, 1.072, -13.513], [-5.148, -1.3, -13.494], [-4.365, 1.116, -13.493], [-5.427, -3.804, -13.413], [-1.115, 2.847, -12.442], [-3.167, -0.407, -12.386], [-4.941, 2.964, -12.372], [-3.303, 5.03, -12.251], [-0.315, 0.007, -12.215], [-6.005, 0.23, -12.196], [-4.23, -2.662, -12.052], [-1.466, 2.692, -10.504], [-3.088, -0.059, -10.462], [-4.67, 2.702, -10.447], [-0.056, -0.013, -10.367], [-3.072, 5.267, -10.37], [-6.126, 0.043, -10.35], [-4.594, -2.662, -10.251], [-3.069, 1.78, -9.935], [-1.511, 4.432, -9.784], [-1.572, -0.934, -9.762], [-6.159, -3.549, -9.753], [-6.167, 1.81, -9.748], [-4.604, -0.875, -9.715], [-4.602, 4.418, -9.682], [-3.072, 1.776, -7.974], [-1.527, 4.433, -7.892], [-1.55, -0.904, -7.88], [-6.16, 1.789, -7.873], [-6.16, -3.554, -7.871], [-4.61, -0.878, -7.848], [-4.608, 4.427, -7.826], [-1.552, 0.884, -7.267], [-4.605, 0.905, -7.26], [-3.061, 3.534, -7.254], [-1.54, 6.209, -7.245], [-6.152, -1.776, -7.234], [-6.159, 3.552, -7.22], [-3.076, -1.78, -7.217], [-1.545, 0.888, -5.365], [-3.069, 3.542, -5.357], [-6.151, -1.775, -5.346], [-1.539, 6.212, -5.353], [-3.075, -1.777, -5.336], [-4.609, 0.896, -5.361], [-6.157, 3.552, -5.338], [-6.158, -3.552, -4.722], [-1.538, 4.437, -4.722], [-4.613, -0.883, -4.723], [-6.152, 1.774, -4.723], [-1.537, -0.886, -4.723], [-3.074, 1.774, -4.722], [-4.611, 4.434, -4.722], [-6.152, -3.552, -2.836], [-1.538, 4.44, -2.836], [-4.614, -0.888, -2.836], [-6.152, 1.776, -2.836], [-1.538, -0.888, -2.836], [-3.076, 1.776, -2.836], [-4.614, 4.44, -2.836], [-4.614, -2.664, -2.205], [-6.152, 0.0, -2.205], [-3.076, 0.0, -2.205], [-4.614, 2.664, -2.205], [0.0, 0.0, -2.205], [-1.538, 2.664, -2.205], [-3.076, 5.327, -2.205], [-4.614, -2.664, -0.312], [-6.152, 0.0, -0.312], [-3.076, 0.0, -0.312], [-4.614, 2.664, -0.312], [0.0, 0.0, -0.312], [-1.538, 2.664, -0.312], [-3.076, 5.327, -0.312], [-6.152, -3.552, 0.312], [-1.538, 4.44, 0.312], [-4.614, -0.888, 0.312], [-6.152, 1.776, 0.312], [-1.538, -0.888, 0.312], [-3.076, 1.776, 0.312], [-4.614, 4.44, 0.312], [-6.152, -3.552, 2.199], [-1.538, 4.44, 2.199], [-4.614, -0.888, 2.199], [-6.152, 1.776, 2.199], [-1.538, -0.888, 2.199], [-3.076, 1.776, 2.199], [-4.614, 4.44, 2.199], [-1.538, 0.888, 2.83], [-3.076, 3.552, 2.83], [-6.152, -1.776, 2.83], [-1.538, 6.215, 2.83], [-3.076, -1.776, 2.83], [-4.614, 0.888, 2.83], [-6.152, 3.552, 2.83], [-1.539, 0.888, 4.729], [-3.073, 3.555, 4.726], [-6.152, -1.779, 4.729], [-1.534, 6.217, 4.731], [-3.076, -1.775, 4.729], [-4.614, 0.891, 4.732], [-6.152, 3.55, 4.73], [-6.153, -3.557, 5.352], [-1.536, 4.441, 5.347], [-4.617, -0.888, 5.344], [-6.15, 1.779, 5.357], [-1.535, -0.888, 5.348], [-3.075, 1.782, 5.347], [-4.613, 4.438, 5.342], [-4.613, 4.438, 7.23], [-1.538, -0.889, 7.24], [-4.62, -0.887, 7.238], [-1.536, 4.445, 7.244], [-6.149, -3.562, 7.25], [-3.07, 1.789, 7.245], [-6.148, 1.784, 7.266], [-3.076, 0.004, 7.836], [-4.608, -2.673, 7.857], [-6.156, 0.006, 7.867], [-1.521, 2.67, 7.866], [-3.087, 5.326, 7.866], [-4.606, 2.679, 7.883], [-1.547, 7.983, 7.899], [-3.096, 0.011, 9.723], [-4.602, -2.677, 9.741], [-3.103, 5.312, 9.75], [-1.5, 2.674, 9.776], [-6.168, 0.006, 9.802], [-4.594, 2.684, 9.813], [-1.559, 7.958, 9.827], [-4.618, -0.905, 10.304], [-3.035, 1.775, 10.334], [-1.576, 4.454, 10.379], [-6.128, 1.781, 10.404], [-1.606, -0.925, 10.45], [-6.111, -3.569, 10.465], [-4.629, 4.471, 10.522], [-2.349, -1.197, 12.577], [-5.786, -3.773, 12.675], [-2.093, 1.271, 12.765], [-4.896, -1.472, 12.851], [-4.789, 4.519, 12.83], [-2.265, 4.84, 12.977], [-5.665, 2.162, 13.026], [-1.916, 7.368, 13.779], [-3.962, 0.411, 14.211], [-0.878, 3.059, 14.222], [-3.416, 2.864, 14.372], [-6.411, 0.131, 14.452], [-2.365, -1.531, 14.996], [-5.35, -4.156, 15.028], [-1.745, 0.942, 15.317], [-4.828, -1.723, 15.374], [-5.274, 1.897, 15.841], [-2.192, 4.571, 15.817], [-1.621, 6.996, 16.265], [-4.689, 4.345, 16.185], [-3.657, 0.046, 16.741], [-0.589, 2.703, 16.745], [-6.18, -0.161, 17.074], [-3.104, 2.508, 17.029], [-6.617, 3.466, 17.645], [-3.559, 6.122, 17.639], [-4.501, -2.101, 17.973], [-1.421, 0.567, 17.954], [-5.025, 1.615, 18.412], [-1.95, 4.28, 18.418], [-1.353, 6.698, 18.823], [-4.433, 4.035, 18.782], [-3.349, -0.32, 19.317], [-6.421, -2.99, 19.339], [-5.866, -0.536, 19.679], [-2.782, 2.143, 19.633], [-3.29, 5.806, 20.22], [-6.349, 3.159, 20.23], [-4.257, -2.386, 20.545], [-1.158, 0.262, 20.512], [-4.724, 1.272, 21.004], [-1.659, 3.933, 21.057], [-4.14, 3.687, 21.531], [-7.219, 1.03, 21.501], [-3.078, -0.602, 21.878], [-6.19, -3.278, 21.942], [-5.599, -0.832, 22.234], [-2.46, 1.802, 22.132]]}, "structure_relaxed_in_r2scan": {"lattice_angstrom": [[-1.538, 7.991, 0.0], [-6.152, -5.327, 0.0], [-3.453, 0.846, 39.089]], "species": ["Ni", "Ni", "Sb", "Sb", "Sb", "Sb", "Ni", "Ni", "Ni", "Ni", "Ni", "Ni", "Ni", "Ni", "Ni", "Ni", "Si", "Si", "Si", "Si", "Si", "Si", "Si", "C", "C", "C", "C", "C", "C", "C", "Si", "Si", "Si", "Si", "Si", "Si", "Si", "C", "C", "C", "C", "C", "C", "C", "Si", "Si", "Si", "Si", "Si", "Si", "Si", "C", "C", "C", "C", "C", "C", "C", "Si", "Si", "Si", "Si", "Si", "Si", "Si", "C", "C", "C", "C", "C", "C", "C", "Si", "Si", "Si", "Si", "Si", "Si", "Si", "C", "C", "C", "C", "C", "C", "C", "Si", "Si", "Si", "Si", "Si", "Si", "Si", "C", "C", "C", "C", "C", "C", "C", "Si", "Si", "Si", "Si", "Si", "Si", "Si", "C", "C", "C", "C", "C", "C", "C", "Si", "Si", "Si", "Si", "Si", "Si", "Si", "C", "C", "C", "C", "C", "C", "C", "Si", "Si", "Si", "Si", "Si", "Si", "Si", "C", "C", "C", "C", "C", "C", "C", "Si", "Si", "Si", "Si", "Si", "Si", "Si", "Ni", "Ni", "Sb", "Sb", "Ni", "Sb", "Sb", "Ni", "Ni", "Ni", "Ni", "Ni", "Ni", "Ni", "Ni", "Ni", "Ni", "Ni", "Sb", "Sb", "Sb", "Sb", "Ni", "Ni", "Ni", "Ni", "Ni", "Ni", "Ni", "Ni", "Ni", "Ni", "Ni", "Ni", "Sb", "Sb", "Sb", "Sb", "Ni", "Ni", "Ni", "Ni", "Ni", "Ni", "Ni", "Ni", "Ni", "Ni"], "cartesian_positions_angstrom": [[-5.706, -0.667, -16.203], [-2.702, 2.011, -16.13], [-2.134, 4.517, -15.951], [-5.161, 1.763, -15.904], [-0.93, 0.203, -15.635], [-4.17, -2.593, -15.511], [-3.336, -0.308, -15.129], [-0.611, 2.737, -14.994], [-6.604, 1.813, -13.651], [-3.072, 3.172, -13.648], [-2.959, 6.694, -13.607], [-1.391, 4.83, -13.572], [-1.857, 1.08, -13.503], [-5.158, -1.303, -13.468], [-4.342, 1.12, -13.52], [-5.417, -3.798, -13.403], [-1.103, 2.865, -12.452], [-3.167, -0.399, -12.388], [-4.917, 2.983, -12.37], [-3.286, 5.026, -12.242], [-0.292, 0.013, -12.203], [-6.018, 0.231, -12.201], [-4.216, -2.663, -12.042], [-1.458, 2.699, -10.509], [-3.087, -0.057, -10.46], [-4.666, 2.705, -10.445], [-0.051, -0.014, -10.358], [-3.068, 5.268, -10.361], [-6.125, 0.046, -10.354], [-4.582, -2.662, -10.241], [-3.064, 1.782, -9.945], [-1.509, 4.435, -9.788], [-1.57, -0.931, -9.764], [-6.153, -3.546, -9.76], [-6.162, 1.808, -9.751], [-4.602, -0.872, -9.72], [-4.596, 4.419, -9.676], [-3.069, 1.779, -7.971], [-1.524, 4.435, -7.886], [-1.55, -0.903, -7.875], [-6.157, 1.79, -7.868], [-6.158, -3.553, -7.869], [-4.609, -0.876, -7.846], [-4.604, 4.427, -7.817], [-1.55, 0.886, -7.272], [-4.603, 0.906, -7.264], [-3.058, 3.536, -7.257], [-1.539, 6.211, -7.25], [-6.149, -1.774, -7.239], [-6.158, 3.554, -7.226], [-3.076, -1.779, -7.222], [-1.544, 0.887, -5.363], [-3.067, 3.543, -5.354], [-6.149, -1.775, -5.345], [-1.538, 6.213, -5.352], [-3.075, -1.777, -5.336], [-4.608, 0.898, -5.359], [-6.157, 3.552, -5.338], [-6.157, -3.551, -4.726], [-1.536, 4.438, -4.726], [-4.612, -0.883, -4.727], [-6.151, 1.776, -4.727], [-1.537, -0.887, -4.727], [-3.073, 1.776, -4.726], [-4.611, 4.435, -4.726], [-6.152, -3.552, -2.836], [-1.538, 4.44, -2.836], [-4.614, -0.888, -2.836], [-6.152, 1.776, -2.836], [-1.538, -0.888, -2.836], [-3.076, 1.776, -2.836], [-4.614, 4.44, -2.836], [-4.614, -2.664, -2.205], [-6.152, 0.0, -2.205], [-3.076, 0.0, -2.205], [-4.614, 2.664, -2.205], [0.0, 0.0, -2.205], [-1.538, 2.664, -2.205], [-3.076, 5.327, -2.205], [-4.614, -2.664, -0.312], [-6.152, 0.0, -0.312], [-3.076, 0.0, -0.312], [-4.614, 2.664, -0.312], [0.0, 0.0, -0.312], [-1.538, 2.664, -0.312], [-3.076, 5.327, -0.312], [-6.152, -3.552, 0.312], [-1.538, 4.44, 0.312], [-4.614, -0.888, 0.312], [-6.152, 1.776, 0.312], [-1.538, -0.888, 0.312], [-3.076, 1.776, 0.312], [-4.614, 4.44, 0.312], [-6.152, -3.552, 2.199], [-1.538, 4.44, 2.199], [-4.614, -0.888, 2.199], [-6.152, 1.776, 2.199], [-1.538, -0.888, 2.199], [-3.076, 1.776, 2.199], [-4.614, 4.44, 2.199], [-1.538, 0.888, 2.83], [-3.076, 3.552, 2.83], [-6.152, -1.776, 2.83], [-1.538, 6.215, 2.83], [-3.076, -1.776, 2.83], [-4.614, 0.888, 2.83], [-6.152, 3.552, 2.83], [-1.537, 0.889, 4.725], [-3.073, 3.554, 4.721], [-6.151, -1.779, 4.724], [-1.534, 6.218, 4.727], [-3.074, -1.774, 4.725], [-4.612, 0.891, 4.727], [-6.151, 3.552, 4.724], [-6.151, -3.557, 5.355], [-1.534, 4.441, 5.349], [-4.615, -0.887, 5.346], [-6.148, 1.78, 5.36], [-1.534, -0.886, 5.353], [-3.072, 1.781, 5.353], [-4.612, 4.439, 5.346], [-4.61, 4.439, 7.226], [-1.534, -0.886, 7.242], [-4.618, -0.888, 7.231], [-1.535, 4.444, 7.235], [-6.147, -3.562, 7.246], [-3.066, 1.786, 7.245], [-6.143, 1.784, 7.259], [-3.078, 0.001, 7.852], [-4.606, -2.672, 7.863], [-6.155, 0.005, 7.867], [-1.517, 2.672, 7.876], [-3.083, 5.326, 7.868], [-4.599, 2.68, 7.889], [-1.538, 7.983, 7.909], [-3.093, 0.002, 9.738], [-4.602, -2.675, 9.735], [-3.094, 5.318, 9.742], [-1.496, 2.674, 9.778], [-6.164, 0.002, 9.787], [-4.586, 2.684, 9.809], [-1.542, 7.962, 9.83], [-4.627, -0.911, 10.316], [-3.028, 1.773, 10.342], [-1.576, 4.457, 10.382], [-6.114, 1.774, 10.41], [-1.586, -0.922, 10.455], [-6.104, -3.565, 10.476], [-4.622, 4.476, 10.501], [-2.326, -1.205, 12.587], [-5.794, -3.778, 12.702], [-2.094, 1.261, 12.771], [-4.861, -1.516, 12.855], [-4.761, 4.491, 12.81], [-2.261, 4.837, 12.987], [-5.693, 2.162, 13.027], [-1.918, 7.354, 13.811], [-3.976, 0.404, 14.169], [-0.898, 3.054, 14.2], [-3.44, 2.861, 14.361], [-6.396, 0.106, 14.444], [-2.397, -1.525, 15.021], [-5.363, -4.148, 15.053], [-1.773, 0.953, 15.321], [-4.854, -1.716, 15.373], [-5.284, 1.894, 15.813], [-2.22, 4.597, 15.787], [-1.631, 7.005, 16.261], [-4.705, 4.343, 16.186], [-3.67, 0.05, 16.732], [-0.609, 2.705, 16.73], [-6.186, -0.161, 17.065], [-3.113, 2.509, 17.018], [-6.624, 3.465, 17.656], [-3.56, 6.116, 17.644], [-4.504, -2.106, 17.952], [-1.416, 0.554, 17.955], [-5.043, 1.63, 18.389], [-1.97, 4.282, 18.39], [-1.35, 6.695, 18.821], [-4.444, 4.035, 18.798], [-3.359, -0.315, 19.29], [-6.442, -2.979, 19.311], [-5.877, -0.532, 19.656], [-2.792, 2.15, 19.628], [-3.276, 5.804, 20.238], [-6.36, 3.152, 20.264], [-4.258, -2.385, 20.487], [-1.168, 0.266, 20.479], [-4.72, 1.256, 20.974], [-1.648, 3.919, 21.034], [-4.148, 3.696, 21.51], [-7.212, 1.028, 21.514], [-3.096, -0.608, 21.831], [-6.194, -3.278, 21.904], [-5.592, -0.848, 22.211], [-2.478, 1.805, 22.154]]}}, {"contact_face": "(100)", "contact_strains_percent": [3.0, 1.1], "area_angstrom2": 49.2, "formula": "C54Ni46Sb14Si61", "electron_barrier_eV": 1.51, "hole_barrier_eV": 1.63, "interface_energy_J_per_m2": 1.23, "rough_electron_barrier_at_the_opposite_face_eV": 1.24, "k_mesh": [6, 4, 1], "largest_force_eV_per_angstrom": 0.092, "relaxation_settled": true, "thickest_mixed_layer_angstrom": 1.9, "contact_atoms": 60, "contact_atoms_over_3.6_angstrom_from_the_semiconductors": 36, "structure_from_the_learned_potential": {"lattice_angstrom": [[0.0, 5.327, 0.0], [-9.227, 0.0, 0.0], [1.594, -1.179, 40.762]], "species": ["Sb", "Si", "Ni", "Sb", "Ni", "Ni", "Ni", "Ni", "Ni", "Ni", "Ni", "Ni", "Ni", "Si", "Si", "Si", "Si", "Si", "Si", "C", "C", "C", "C", "C", "C", "Si", "Si", "Si", "Si", "Si", "Si", "C", "C", "C", "C", "C", "C", "Si", "Si", "Si", "Si", "Si", "Si", "C", "C", "C", "C", "C", "C", "Si", "Si", "Si", "Si", "Si", "Si", "C", "C", "C", "C", "C", "C", "Si", "Si", "Si", "Si", "Si", "Si", "C", "C", "C", "C", "C", "C", "Si", "Si", "Si", "Si", "Si", "Si", "C", "C", "C", "C", "C", "C", "Si", "Si", "Si", "Si", "Si", "Si", "C", "C", "C", "C", "C", "C", "Si", "Si", "Si", "Si", "Si", "Si", "C", "C", "C", "C", "C", "C", "Si", "Si", "Si", "Si", "Si", "Si", "C", "C", "C", "C", "C", "C", "Si", "Si", "Si", "Si", "Si", "Si", "Ni", "Ni", "Ni", "Ni", "Ni", "Ni", "Sb", "Sb", "Ni", "Ni", "Ni", "Sb", "Ni", "Ni", "Ni", "Sb", "Ni", "Ni", "Ni", "Ni", "Ni", "Ni", "Sb", "Sb", "Sb", "Sb", "Ni", "Ni", "Ni", "Ni", "Ni", "Ni", "Ni", "Ni", "Ni", "Ni", "Ni", "Ni", "Sb", "Sb", "Sb", "Sb", "Ni", "Ni", "Ni", "Ni", "Ni", "Ni"], "cartesian_positions_angstrom": [[-4.567, 2.616, -15.64], [-7.795, 3.353, -15.434], [-8.014, 1.065, -15.461], [-1.091, 2.175, -15.482], [-5.74, 0.245, -15.465], [-3.263, 4.975, -15.401], [-0.508, 4.609, -15.031], [-6.527, 2.118, -13.668], [-7.532, 4.682, -13.632], [-4.223, 1.117, -13.613], [-2.674, 3.266, -13.603], [-5.005, 4.202, -13.624], [-1.75, 0.717, -13.539], [-0.021, 5.299, -12.378], [-6.076, 0.308, -12.302], [-3.181, 5.024, -12.272], [-8.038, 2.862, -12.261], [-1.176, 2.475, -12.216], [-4.622, 2.664, -12.193], [-0.002, 5.322, -10.438], [-6.142, 0.049, -10.409], [-3.09, 5.272, -10.4], [-7.7, 2.699, -10.382], [-1.523, 2.613, -10.367], [-4.615, 2.665, -10.346], [-7.688, 4.468, -9.785], [-1.528, 4.409, -9.785], [-3.066, 1.739, -9.776], [-4.631, 4.448, -9.744], [-6.172, 1.803, -9.75], [-9.212, 1.761, -9.742], [-7.688, 4.45, -7.888], [-1.535, 4.432, -7.894], [-3.076, 1.761, -7.887], [-4.623, 4.442, -7.87], [-6.159, 1.783, -7.869], [-9.221, 1.764, -7.864], [-9.223, 3.549, -7.248], [-3.075, 3.545, -7.251], [-1.536, 0.878, -7.243], [-6.159, 3.556, -7.234], [-4.617, 0.891, -7.237], [-7.688, 0.886, -7.228], [-9.227, 3.551, -5.355], [-1.539, 0.885, -5.352], [-6.153, 3.554, -5.347], [-7.689, 0.886, -5.343], [-3.076, 3.549, -5.358], [-4.615, 0.89, -5.349], [-7.691, 4.438, -4.72], [-9.228, 1.775, -4.723], [-4.613, 4.44, -4.724], [-6.153, 1.776, -4.72], [-1.539, 4.437, -4.725], [-3.075, 1.774, -4.723], [-7.69, 4.44, -2.836], [-9.227, 1.776, -2.836], [-4.614, 4.44, -2.836], [-6.152, 1.776, -2.836], [-1.538, 4.44, -2.836], [-3.076, 1.776, -2.836], [-6.152, 5.327, -2.205], [-7.69, 2.664, -2.205], [-3.076, 5.327, -2.205], [-4.614, 2.664, -2.205], [0.0, 0.0, -2.205], [-1.538, 2.664, -2.205], [-6.152, 5.327, -0.312], [-7.69, 2.664, -0.312], [-3.076, 5.327, -0.312], [-4.614, 2.664, -0.312], [0.0, 0.0, -0.312], [-1.538, 2.664, -0.312], [-7.69, 4.44, 0.312], [-9.227, 1.776, 0.312], [-4.614, 4.44, 0.312], [-6.152, 1.776, 0.312], [-1.538, 4.44, 0.312], [-3.076, 1.776, 0.312], [-7.69, 4.44, 2.199], [-9.227, 1.776, 2.199], [-4.614, 4.44, 2.199], [-6.152, 1.776, 2.199], [-1.538, 4.44, 2.199], [-3.076, 1.776, 2.199], [-9.227, 3.552, 2.83], [-1.538, 0.888, 2.83], [-6.152, 3.552, 2.83], [-7.69, 0.888, 2.83], [-3.076, 3.552, 2.83], [-4.614, 0.888, 2.83], [-9.227, 3.55, 4.73], [-1.538, 0.889, 4.727], [-6.153, 3.555, 4.728], [-7.688, 0.889, 4.727], [-3.072, 3.555, 4.728], [-4.612, 0.89, 4.725], [-7.694, 4.443, 5.354], [-9.227, 1.77, 5.353], [-4.614, 4.441, 5.343], [-6.149, 1.778, 5.346], [-1.532, 4.443, 5.354], [-3.076, 1.779, 5.347], [-4.614, 4.444, 7.233], [-6.147, 1.78, 7.239], [-9.226, 1.764, 7.247], [-3.079, 1.779, 7.24], [-7.698, 4.447, 7.248], [-1.528, 4.446, 7.248], [-4.614, 2.68, 7.855], [-7.694, 2.668, 7.854], [-1.531, 2.668, 7.853], [-6.153, 5.324, 7.867], [-3.074, 5.321, 7.865], [-9.227, 5.327, 7.921], [-7.689, 2.666, 9.738], [-1.538, 2.666, 9.737], [-6.152, 5.325, 9.759], [-3.076, 5.318, 9.754], [-4.611, 2.697, 9.789], [-9.229, 5.323, 9.865], [-3.072, 1.772, 10.28], [-6.151, 1.778, 10.296], [-9.229, 1.824, 10.443], [-7.658, 4.402, 10.488], [-1.568, 4.399, 10.493], [-4.615, 4.495, 10.506], [-4.701, 2.654, 12.094], [-9.245, -0.003, 12.173], [-9.227, 2.633, 12.623], [-7.035, 4.077, 12.684], [-2.247, 4.065, 12.684], [-4.603, 5.184, 12.692], [-2.394, 1.354, 12.797], [-6.982, 1.353, 12.808], [-5.213, 1.348, 14.718], [-0.627, 1.324, 14.768], [-2.985, 2.721, 14.81], [-0.604, 4.049, 14.724], [-7.619, 2.708, 14.836], [-7.589, 0.006, 14.861], [-3.029, 5.311, 14.831], [-5.271, 3.944, 14.765], [-2.297, 4.014, 16.884], [-6.92, 4.006, 16.918], [-4.582, 0.015, 16.869], [-9.176, 0.025, 16.878], [-4.563, 2.657, 16.876], [-9.192, 2.671, 16.866], [-2.296, 1.345, 16.876], [-6.9, 1.352, 16.903], [-5.266, 4.006, 18.982], [-0.642, 4.007, 18.959], [-3.021, 0.009, 18.953], [-7.617, 0.012, 18.985], [-3.014, 2.687, 18.957], [-7.629, 2.681, 18.981], [-5.26, 1.349, 18.974], [-0.652, 1.339, 18.965], [-2.302, 4.023, 21.005], [-6.932, 3.994, 21.063], [-4.572, 0.043, 21.066], [-9.16, 0.018, 21.043], [-4.571, 2.654, 21.082], [-9.168, 2.642, 21.046], [-2.314, 1.353, 21.04], [-6.896, 1.356, 21.099], [-5.311, 4.035, 23.111], [-0.584, 3.956, 23.114], [-2.946, -0.027, 23.112], [-7.632, -0.001, 23.137], [-2.97, 2.797, 23.101], [-7.546, 2.62, 23.314], [-5.222, 1.367, 23.445], [-0.716, 1.308, 23.12]]}, "structure_relaxed_in_r2scan": {"lattice_angstrom": [[0.0, 5.327, 0.0], [-9.227, 0.0, 0.0], [1.588, -1.132, 40.739]], "species": ["Sb", "Si", "Ni", "Sb", "Ni", "Ni", "Ni", "Ni", "Ni", "Ni", "Ni", "Ni", "Ni", "Si", "Si", "Si", "Si", "Si", "Si", "C", "C", "C", "C", "C", "C", "Si", "Si", "Si", "Si", "Si", "Si", "C", "C", "C", "C", "C", "C", "Si", "Si", "Si", "Si", "Si", "Si", "C", "C", "C", "C", "C", "C", "Si", "Si", "Si", "Si", "Si", "Si", "C", "C", "C", "C", "C", "C", "Si", "Si", "Si", "Si", "Si", "Si", "C", "C", "C", "C", "C", "C", "Si", "Si", "Si", "Si", "Si", "Si", "C", "C", "C", "C", "C", "C", "Si", "Si", "Si", "Si", "Si", "Si", "C", "C", "C", "C", "C", "C", "Si", "Si", "Si", "Si", "Si", "Si", "C", "C", "C", "C", "C", "C", "Si", "Si", "Si", "Si", "Si", "Si", "C", "C", "C", "C", "C", "C", "Si", "Si", "Si", "Si", "Si", "Si", "Ni", "Ni", "Ni", "Ni", "Ni", "Ni", "Sb", "Sb", "Ni", "Ni", "Ni", "Sb", "Ni", "Ni", "Ni", "Sb", "Ni", "Ni", "Ni", "Ni", "Ni", "Ni", "Sb", "Sb", "Sb", "Sb", "Ni", "Ni", "Ni", "Ni", "Ni", "Ni", "Ni", "Ni", "Ni", "Ni", "Ni", "Ni", "Sb", "Sb", "Sb", "Sb", "Ni", "Ni", "Ni", "Ni", "Ni", "Ni"], "cartesian_positions_angstrom": [[-4.547, 2.604, -15.606], [-7.78, 3.374, -15.438], [-8.017, 1.092, -15.471], [-1.096, 2.164, -15.493], [-5.769, 0.204, -15.453], [-3.286, 5.032, -15.42], [-0.518, 4.596, -15.035], [-6.514, 2.111, -13.668], [-7.546, 4.659, -13.617], [-4.216, 1.125, -13.603], [-2.657, 3.284, -13.63], [-4.987, 4.208, -13.61], [-1.752, 0.72, -13.544], [-0.007, 5.341, -12.363], [-6.085, 0.302, -12.304], [-3.185, 5.019, -12.278], [-8.027, 2.853, -12.25], [-1.187, 2.475, -12.218], [-4.634, 2.662, -12.191], [-0.002, 5.326, -10.425], [-6.143, 0.05, -10.41], [-3.087, 5.27, -10.405], [-7.702, 2.699, -10.373], [-1.52, 2.613, -10.365], [-4.616, 2.665, -10.347], [-7.687, 4.468, -9.783], [-1.529, 4.41, -9.786], [-3.067, 1.738, -9.786], [-4.629, 4.45, -9.752], [-6.17, 1.8, -9.753], [-9.216, 1.763, -9.733], [-7.686, 4.453, -7.881], [-1.535, 4.432, -7.889], [-3.076, 1.762, -7.888], [-4.622, 4.443, -7.87], [-6.158, 1.785, -7.866], [-9.22, 1.766, -7.855], [-9.223, 3.552, -7.25], [-3.076, 3.545, -7.257], [-1.538, 0.879, -7.246], [-6.158, 3.558, -7.24], [-4.617, 0.891, -7.243], [-7.686, 0.888, -7.23], [-9.226, 3.552, -5.352], [-1.54, 0.884, -5.35], [-6.154, 3.553, -5.347], [-7.687, 0.887, -5.341], [-3.076, 3.549, -5.357], [-4.614, 0.889, -5.349], [-7.69, 4.439, -4.721], [-9.228, 1.775, -4.725], [-4.614, 4.439, -4.726], [-6.151, 1.777, -4.722], [-1.538, 4.437, -4.727], [-3.076, 1.775, -4.726], [-7.69, 4.44, -2.836], [-9.227, 1.776, -2.836], [-4.614, 4.44, -2.836], [-6.152, 1.776, -2.836], [-1.538, 4.44, -2.836], [-3.076, 1.776, -2.836], [-6.152, 5.327, -2.205], [-7.69, 2.664, -2.205], [-3.076, 5.327, -2.205], [-4.614, 2.664, -2.205], [0.0, 0.0, -2.205], [-1.538, 2.664, -2.205], [-6.152, 5.327, -0.312], [-7.69, 2.664, -0.312], [-3.076, 5.327, -0.312], [-4.614, 2.664, -0.312], [0.0, 0.0, -0.312], [-1.538, 2.664, -0.312], [-7.69, 4.44, 0.312], [-9.227, 1.776, 0.312], [-4.614, 4.44, 0.312], [-6.152, 1.776, 0.312], [-1.538, 4.44, 0.312], [-3.076, 1.776, 0.312], [-7.69, 4.44, 2.199], [-9.227, 1.776, 2.199], [-4.614, 4.44, 2.199], [-6.152, 1.776, 2.199], [-1.538, 4.44, 2.199], [-3.076, 1.776, 2.199], [-9.227, 3.552, 2.83], [-1.538, 0.888, 2.83], [-6.152, 3.552, 2.83], [-7.69, 0.888, 2.83], [-3.076, 3.552, 2.83], [-4.614, 0.888, 2.83], [-9.228, 3.549, 4.725], [-1.539, 0.888, 4.722], [-6.154, 3.553, 4.724], [-7.689, 0.888, 4.722], [-3.074, 3.553, 4.724], [-4.614, 0.888, 4.72], [-7.694, 4.442, 5.354], [-9.228, 1.77, 5.352], [-4.614, 4.439, 5.347], [-6.15, 1.776, 5.348], [-1.533, 4.442, 5.354], [-3.078, 1.776, 5.348], [-4.616, 4.44, 7.231], [-6.15, 1.776, 7.235], [-9.228, 1.767, 7.238], [-3.079, 1.775, 7.235], [-7.698, 4.444, 7.242], [-1.531, 4.444, 7.242], [-4.614, 2.673, 7.859], [-7.696, 2.667, 7.857], [-1.534, 2.666, 7.859], [-6.154, 5.321, 7.873], [-3.076, 5.317, 7.871], [-9.228, 5.328, 7.916], [-7.691, 2.662, 9.732], [-1.54, 2.661, 9.735], [-6.156, 5.32, 9.756], [-3.077, 5.315, 9.752], [-4.613, 2.691, 9.78], [-9.229, 5.32, 9.845], [-3.069, 1.762, 10.288], [-6.162, 1.77, 10.293], [-9.229, 1.821, 10.437], [-7.664, 4.4, 10.49], [-1.57, 4.398, 10.495], [-4.618, 4.494, 10.514], [-4.662, 2.604, 12.07], [-9.254, 0.053, 12.182], [-9.218, 2.618, 12.629], [-7.073, 4.092, 12.698], [-2.222, 4.091, 12.698], [-4.581, 5.171, 12.714], [-2.376, 1.367, 12.822], [-6.942, 1.353, 12.82], [-5.2, 1.347, 14.717], [-0.616, 1.313, 14.773], [-2.983, 2.737, 14.816], [-0.61, 4.051, 14.716], [-7.63, 2.699, 14.844], [-7.588, 0.021, 14.88], [-3.029, 5.317, 14.85], [-5.299, 3.942, 14.763], [-2.321, 4.019, 16.896], [-6.937, 3.995, 16.927], [-4.586, 0.011, 16.868], [-9.174, 0.025, 16.877], [-4.554, 2.657, 16.875], [-9.192, 2.674, 16.859], [-2.28, 1.352, 16.879], [-6.88, 1.347, 16.912], [-5.273, 4.006, 18.982], [-0.654, 4.004, 18.955], [-3.025, 0.013, 18.944], [-7.618, 0.007, 18.988], [-3.016, 2.689, 18.957], [-7.635, 2.674, 18.974], [-5.251, 1.354, 18.984], [-0.652, 1.335, 18.97], [-2.308, 4.029, 21.005], [-6.949, 3.978, 21.055], [-4.571, 0.042, 21.066], [-9.155, 0.003, 21.033], [-4.563, 2.664, 21.094], [-9.167, 2.637, 21.037], [-2.322, 1.353, 21.039], [-6.886, 1.358, 21.087], [-5.316, 4.059, 23.104], [-0.581, 3.944, 23.108], [-2.957, -0.006, 23.137], [-7.63, -0.017, 23.111], [-2.947, 2.808, 23.112], [-7.557, 2.61, 23.297], [-5.215, 1.404, 23.426], [-0.698, 1.277, 23.071]]}}], "notes_on_the_results": {"notes": ["in 1 of its 4 cells the two crystals have mixed, so the interface isn't abrupt: the barrier there is that of the mixed layer found, and not of the contact's own crystal and face, and the interface energy includes the heat of that reaction, as far as this thin cell and short search let it go", "the search could add or remove atoms at the chemical potentials given, as if from a reservoir, and the interface energy includes what that gained; had the two crystals been their only source, with pure elements left over, the same cells would give 1.44 J/m², or less if those elements reacted in turn"]}, "run_times": ["structure search with the learned potential PET-MAD, 4 runs (101 to 230 atoms): 464 to 933 s each on 16 vCPUs (AMD EPYC, Intel Xeon).", "r²SCAN relaxation in our DFT code, 4 runs (101 to 230 atoms): 114 to 549 s each on 16 vCPUs (AMD EPYC, Intel Xeon).", "r²SCAN single point in our DFT code (101 atoms): 254 s on 16 vCPUs (AMD EPYC).", "r²SCAN single point in our DFT code, 3 runs (175 to 230 atoms): 222 to 272 s each on 16 vCPUs (AMD EPYC, Intel Xeon)."]}